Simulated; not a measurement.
{"formula": "BaLa2Se4", "space_group": "I-42d", "property": "Seebeck coefficient against doping and temperature", "of": {"carriers": "electrons"}, "method": {"name": "Boltzmann equation at a constant relaxation time, on HSE06's bands with spin–orbit coupling, as our own script fitted them to its levels and r²SCAN's", "program": "The DFT code and BoltzTraP2 26.3.1", "known_error": "In our only tests with gaps over 1 eV in r²SCAN, on three oxides and TiCoSb, whose gaps reach 2.2 eV, it fell short of all 14 measured coefficients, typically by a third."}, "notes": ["BoltzTraP2 interpolated the bands from 138 k-points that symmetry leaves distinct, and misses further points near the edges by about 2 meV.", "Each mass is that of one parabolic band with as many electrons and the same conductivity or Seebeck coefficient.", "The values without an axis are for grains of all orientations side by side.", "While one sign of carrier conducts, the coefficient depends on how the relaxation time changes with energy, and not on its length. The second set of values has scattering in proportion to the density of states, which in doped crystals missed measurements by more, nearly always falling short, and sometimes had the wrong sign.", "Doping only moves the Fermi level in the static crystal's bands, which is crude at 10²¹ per cm³. Phonon drag and polarons are left out, and whether the crystal can be so doped or so heated isn't calculated.", "The remaining notes are on the crystal's structure and ground state.", "The gap in r²SCAN+rVV10 is typically 20 to 30% too narrow, by our tests."], "values": {"net_doping_per_cm3": [1e+18, 1e+19, 1e+20, 1e+21], "seebeck_coefficient_microvolt_per_K": {"300 K": [-442, -259, -118, -83], "600 K": [-609, -414, -242, -133], "900 K": [-711, -513, -324, -167]}, "seebeck_coefficient_with_scattering_by_density_of_states_microvolt_per_K": {"300 K": [-326, -146, -40, -23], "600 K": [-468, -273, -105, -27], "900 K": [-560, -363, -177, -54]}, "seebeck_coefficient_by_axis_microvolt_per_K": {"a": {"300 K": [-436, -254, -112, -84], "600 K": [-598, -403, -231, -134], "900 K": [-704, -507, -320, -171]}, "c": {"300 K": [-452, -266, -126, -81], "600 K": [-625, -430, -256, -131], "900 K": [-718, -521, -330, -163]}}, "conductivity_over_relaxation_time_1e18_per_ohm_m_s": {"300 K": [0.052, 0.5, 4.0, 24], "600 K": [0.035, 0.35, 3.1, 23], "900 K": [0.027, 0.27, 2.6, 21]}, "conductivity_over_relaxation_time_by_axis_1e18_per_ohm_m_s": {"a": {"300 K": [0.048, 0.45, 3.6, 17], "600 K": [0.03, 0.3, 2.6, 18], "900 K": [0.022, 0.22, 2.1, 17]}, "c": {"300 K": [0.06, 0.59, 4.9, 37], "600 K": [0.045, 0.45, 4.2, 34], "900 K": [0.037, 0.36, 3.5, 31]}}, "fermi_level_above_the_conduction_band_bottom_eV": {"300 K": [-0.06, 0.01, 0.1, 0.24], "600 K": [-0.21, -0.09, 0.04, 0.22], "900 K": [-0.4, -0.22, -0.04, 0.18]}, "conductivity_mass_in_electron_masses": {"300 K": [0.54, 0.57, 0.7, 1.2], "600 K": [0.8, 0.81, 0.9, 1.2], "900 K": [1.0, 1.1, 1.1, 1.3]}, "seebeck_mass_in_electron_masses": {"300 K": [0.67, 0.73, 0.95, 2.9], "600 K": [1.2, 1.3, 1.5, 2.6], "900 K": [1.8, 1.8, 1.9, 2.4]}, "highest_power_factor_over_relaxation_time_1e10_W_per_m_K2_s": {"300 K": 16, "600 K": 41, "900 K": 60}, "doping_at_that_power_factor_per_cm3": {"300 K": 1e+21, "600 K": 1e+21, "900 K": 1e+21}, "seebeck_coefficient_at_that_power_factor_microvolt_per_K": {"300 K": -83, "600 K": -133, "900 K": -167}, "with_a_coefficient_of_at_least_100_microvolt_per_K": {"highest_power_factor_over_relaxation_time_1e10_W_per_m_K2_s": {"300 K": 5.7}, "doping_at_that_power_factor_per_cm3": {"300 K": 2e+20}, "seebeck_coefficient_at_that_power_factor_microvolt_per_K": {"300 K": -100}}, "gap_of_these_bands_eV": 2.43}, "structure": {"cell": {"a": 9.277, "c": 9.211}, "sites": [["Ba", "4a", 0, 0, 0], ["La", "8d", 0.373, 0.25, 0.125], ["Se", "16e", 0.0775, 0.1694, 0.3107]], "relaxed_in": "r²SCAN+rVV10", "starting_structure": "a calculated one from the Materials Project"}, "ground_state": {"method": "r²SCAN+rVV10", "program": "dft", "energy_above_hull_meV_per_atom": 0, "magnetic_order": "none"}, "notes_on_the_results": {"notes": ["The bands are r²SCAN's, corrected by a fit to HSE06's own levels at 46 k-points. Near the edges the fit misses a point that is left out of it by about 14 meV, on average.", "The bands have a gap of 2.43 eV, against a gap of 2.07 eV in r²SCAN with spin–orbit coupling. HSE06 places f bands only roughly, so these results would be unreliable if the narrow f bands of La lay near a band edge, which this calculation doesn't tell.", "Within 0.3 eV of their bottom, the conduction bands have minima at Γ (one valley), at Γ (one valley, 0.05 eV higher), at a point near k = (0.17, 0, 0) (one valley, in one spin–orbit branch, 0.20 eV higher), at Γ (one valley, shared by 3 bands of one spin, 0.22 eV higher) and further off at other points. Here k is in the reciprocal axes of the conventional cell. Near the conduction band's bottom the fit misses one of HSE06's own levels by 37 meV, so a valley there may be only the fit's, and the electrons' masses and coefficients may be well off. Valleys with a barrier of under 15 meV between them count as one. Where the coupling parts the spins, a valley that is named for a point may lie beside it.", "The highest power factor is sought among the dopings of 10¹⁷ to 10²¹ per cm³ that give the coefficient the carriers' own sign, and leave the Fermi level within 0.5 eV of the gap. At 300, 600 and 900 K it is still rising at one of those limits. At 300 K its coefficient is under 100 μV/K in size, so the carriers' own conduction of heat would leave a poor thermoelectric."]}, "run_times": {"this_property": ["r²SCAN single point, 2 runs (14 atoms): 15 s (3×3×3 k-mesh) and 31 s (5×5×5 k-mesh) on 4 vCPUs (AMD EPYC).", "r²SCAN single point with band energies, 2 runs (14 atoms, 3×3×3 k-mesh): 26 s (bands at 12 k-points) and 47 s (bands at 38 k-points) on 4 vCPUs (AMD EPYC).", "r²SCAN+SOC single point with band energies, 6 runs (14 atoms, 3×3×3 k-mesh): from 10 s (bands at 4 k-points) to 82 s (bands at 44 k-points) on 16 vCPUs, summing to 4.3 min.", "Gaussian-process model of a hybrid's correction to the bands, 4 runs: 1 to 2 s each on 4 vCPUs (AMD EPYC), summing to 6 s.", "HSE06+SOC single point with band energies, 4 runs (14 atoms, 2×2×2 k-mesh, light settings): from 2.5 min (bands at 9 k-points) to 4.3 min (bands at 12 k-points) on 32 vCPUs (Intel Xeon), summing to 13 min.", "BoltzTraP2, band interpolation and Boltzmann transport (14 atoms, 30 bands, 138 irreducible k-points): 6 s on 4 vCPUs (AMD EPYC).", "BoltzTraP2, band interpolation and search for valleys (14 atoms, 30 bands, 138 irreducible k-points): 3 s on 4 vCPUs (AMD EPYC).", "Together these used 8.5 vCPU-hours."]}}